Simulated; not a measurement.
{"formula": "BiNbO4", "space_group": "Pnna", "property": "relaxed structure and ground state", "method": {"name": "r²SCAN+rVV10", "program": "dft", "spin_orbit_shift_from": {"band gap": "r²SCAN+rVV10+SOC", "formation energy": "r²SCAN+rVV10+SOC"}, "in_general": "The crystal is relaxed with density functional theory in a plane-wave PAW code, using r²SCAN+rVV10, with spin. That is r²SCAN, a meta-GGA functional, with the nonlocal rVV10 term for dispersion forces. DFT starts from a learned potential's guess (PET-MAD or PET-OMat) where that lies near the starting structure, and from the starting structure too where the guess goes far. A few collinear magnetic orders are tried wherever a moment survives, and the relaxation keeps the starting symmetry unless such an order lowers it. All this is at 0 K, for perfectly ordered crystals, without zero-point energy, spin–orbit coupling or a Hubbard U."}, "structure": {"cell": {"a": 5.677, "b": 11.664, "c": 4.988}, "sites": [["Bi", "4c", 0.25, 0, 0.2233], ["Nb", "4d", 0.6533, 0.25, 0.25], ["O", "8e", 0.0831, 0.0988, 0.9161], ["O", "8e", 0.1389, 0.6926, 0.0043]], "relaxed_in": "r²SCAN+rVV10", "starting_structure": "a measured one from the Crystallography Open Database", "before_relaxation": {"space_group": "Pnna", "cell": {"a": 5.683, "b": 11.717, "c": 4.985}, "sites": [["Bi", "4c", 0.25, 0, 0.2186], ["Nb", "4d", 0.6502, 0.25, 0.25], ["O", "8e", 0.083, 0.097, 0.907], ["O", "8e", 0.145, 0.686, 0.005]]}}, "values": {"volume_Å3_per_atom": 13.76, "density_g_per_cm3": 7.36, "formation_energy_eV_per_atom": -2.354, "cohesive_energy_eV_per_atom": 5.81, "band_gap_eV": 3.43, "least_direct_gap_eV": 3.5, "formation_energy_with_spin_orbit_eV_per_atom": -2.278, "band_gap_with_spin_orbit_eV": 3.24, "magnetic_order": "none"}, "measured": ["Measured at an unlisted temperature: a = 5.683 Å, b = 11.717 Å and c = 4.985 Å (Lee et al., Journal of Solid State Chemistry 174, 310, 2003; COD 1532718). The relaxed volume is 0.5% smaller. In the measured cell, the relaxed fractional coordinates put every atom within 0.09 Å of its measured place."], "notes_on_the_results": {"notes": ["Relaxed BiNbO₄: space group Pnna, 24 atoms in the primitive cell, 13.76 Å³ per atom, 7.36 g/cm³", "Neighbours: Bi has 6 O (2 at 2.14, 2 at 2.32 and 2 at 2.70 Å). Nb has 6 O (2 at 1.86, 2 at 1.99 and 2 at 2.17 Å) [NbO₆ octahedron, uneven bonds, angles 79 to 101°]. O1 has 1 Nb at 1.99 Å and 2 Bi at 2.14 and 2.32 Å. O2 has 2 Nb at 1.86 and 2.17 Å (140° apart) and 1 Bi at 2.70 Å. The shortest Bi–Bi distance is 3.61 Å, Bi–Nb 3.71 Å and Nb–Nb 3.78 Å.", "Formation energy: −2.354 eV per atom, from rhombohedral Bi (space group R-3m), bcc Nb (space group Im-3m) and O₂ molecules.", "Magnetism: no moments survive from a start with parallel spins.", "Band gap (r²SCAN+rVV10): 3.43 eV, indirect, from Γ to a point near k = (0.23, 0, 0). At their nearest, the two edges' k-points lie 0.25 Å⁻¹ apart. The least direct gap is 3.50 eV, at a point near k = (0.14, 0, 0). Here k is in the reciprocal axes of the conventional cell.", "Band gap in r²SCAN+rVV10, with spin–orbit coupling: 3.24 eV, against 3.43 eV without it. With it the least direct gap is 3.29 eV.", "In r²SCAN+rVV10 the coupling raises the formation energy by 0.076 eV per atom, to −2.278."]}, "run_times": {"this_calculation": ["r²SCAN+rVV10 single point, 2 runs (24 atoms): 39 s (16 k-points) and 77 s (24 k-points, spin-polarised) on 4 vCPUs (Intel Xeon).", "r²SCAN+rVV10 single point (24 atoms, 120 k-points): 13 s on 16 vCPUs (Intel Xeon).", "r²SCAN+rVV10 relaxation (24 atoms, 24 k-points, 7 steps): 8 s on 16 vCPUs (Intel Xeon).", "r²SCAN+rVV10 single point with band energies, 2 runs (24 atoms, 24 k-points): 10 s (bands at 20 k-points) and 26 s (bands at 71 k-points) on 16 vCPUs.", "r²SCAN+rVV10 single point with band energies (24 atoms, 24 k-points, bands at 12 k-points): 17 s on 4 vCPUs (Intel Xeon).", "r²SCAN+rVV10+SOC single point with band energies, 2 runs (24 atoms, 16 k-points): 25 s (with a search for the band edges over many further k-points) and 32 s (bands at 15 k-points) on 16 vCPUs.", "Together these used 39 vCPU-minutes."]}}